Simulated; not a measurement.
{"material": "amorphous Nb₅₈Si₁₉Ti₁₆Ge₇ oxide", "family": "optical oxide films and glasses", "design": {"base": "Nb", "second": "Ge", "second_percent": 7, "third": "Ti", "third_percent": 16, "fourth": "Si", "fourth_percent": 19}, "nominal_atomic_percent": {"Ge": 2.13, "Nb": 17.63, "O": 69.6, "Si": 5.78, "Ti": 4.86}, "method": "One cell of this glass, which learned potentials quenched from the melt and DFT then relaxed. One cell's values scatter about the glass's. Springs kept the hot anions from pairing. So fast a quench leaves more disorder than a real glass has, and the composition may really crystallise or unmix. VASP then calculated the cells in r²SCAN+rVV10 at one k-point, without spin. A cell counts as relaxed if no force is over 0.15 eV/Å. A learned potential proposes how the ions follow a strain or a field, and directions in which it slides are pinned. That can leave one cell's modulus a fifth too high. The moduli are Voigt's averages, an upper bound. Neighbours are counted within 1.32 times the cation's usual distance to its three nearest anions, and their means are over the cations. The mean bond length averages each kind of bond's median. The formation energy is from the elements' crystals and molecules, whose runs had their own cutoff and k-meshes, with no correction. The electrons' responses are plain r²SCAN's. The spectrum is of independent electrons on a finer mesh, with the empty bands raised by HSE06's shift. Tauc's line is fitted where α is 30,000 to 200,000 per cm, and no gap is given where it ends well below the cells' lowest transitions. The index is at 633 nm, from ε∞ in a finite field, with that spectrum's dispersion.", "check_against_measurements": {"summary": "Against measurements on dense films and bulk glasses of oxides and oxynitrides, this method's mean error, and its root-mean-square error in a change, were: density 1% low and 5% (45 cases); Young's modulus 18% low and 21% (29 cases); index 1% high and 3% (34 cases); dielectric constant κ 3% low and 37% (76 cases); Tauc gap 13% low and 23% (31 cases, and 1 with no value). Over amorphous materials of all sorts, they were 1% high and 2% for 50 bond lengths, and 1% high and 13% for 53 coordination numbers. No formation energy or thermal conductivity was compared.", "properties": {"density": {"bar": "met", "least_change_taken_as_resolved": "12%"}, "Young's modulus": {"bar": "missed, with an error in a change of 21% (23% among films), against a bar of 11% and 64% for predicting no change", "least_change_taken_as_resolved": "26%"}, "refractive index": {"bar": "missed, with an error in a change of 4.1% among films, against a bar of 3.5% and 19% for predicting no change", "least_change_taken_as_resolved": "7%"}, "dielectric constant κ": {"bar": "missed, with an error in a change of 37% (45% among films), against a bar of 15% and 90% for predicting no change", "least_change_taken_as_resolved": "57%"}, "Tauc gap": {"bar": "missed, with an error in a change of 23%, against a bar of 9% and 39% for predicting no change", "least_change_taken_as_resolved": "26%"}, "mean bond length": {"bar": "missed, with an error in a change of 2.7% among films, against a bar of 2% and 22% for predicting no change", "least_change_taken_as_resolved": "4%"}, "mean coordination number": {"bar": "missed, with an error in a change of 13% (15% among films), against a bar of 10% and 69% for predicting no change", "least_change_taken_as_resolved": "17%"}}}, "atoms_in_the_cell": {"Ge": 2, "Nb": 18, "O": 71, "Si": 6, "Ti": 5}, "density_g_per_cm3": 3.838, "youngs_modulus_gpa": 73.47, "mean_coordination": 5.161, "mean_bond_length_angstrom": 1.899, "formation_energy_ev_per_atom": -2.854, "static_dielectric_constant": 21.327, "refractive_index": 2.042, "tauc_gap_ev": 4.082, "bulk_modulus_gpa": 52.912, "shear_modulus_gpa": 28.958, "electronic_dielectric_constant": 3.968, "hse06_gap_between_levels_at_gamma_ev": 4.227, "failures": [], "structure_from_the_learned_potential": {"cubic_cell_side_angstrom": 11.374, "positions_angstrom": {"Ge": [[4.984, 11.085, 2.357], [4.414, 1.501, 6.485]], "Nb": [[9.359, 10.05, 6.292], [6.511, 3.757, 2.138], [3.671, 4.455, 6.29], [10.198, 4.519, 1.711], [9.645, 11.164, 0.764], [11.139, 1.666, 7.83], [7.929, 0.913, 8.937], [1.343, 8.758, 4.777], [6.23, 6.143, 5.021], [10.614, 1.292, 4.023], [7.137, 1.002, 4.453], [2.017, 6.564, 2.008], [3.289, 3.588, 0.633], [6.43, 3.961, 7.874], [0.085, 4.248, 4.775], [8.591, 7.947, 1.2], [0.406, 5.612, 8.032], [2.786, 2.237, 3.395]], "O": [[3.764, 7.029, 2.652], [7.997, 6.551, 9.537], [1.423, 8.067, 1.06], [8.389, 9.905, 1.229], [9.885, 0.912, 2.211], [1.535, 6.991, 8.836], [6.468, 4.444, 9.676], [8.145, 7.496, 2.983], [8.139, 6.583, 5.459], [6.905, 2.194, 7.892], [2.059, 9.686, 8.192], [3.751, 11.328, 6.895], [10.714, 3.291, 3.214], [5.864, 4.939, 0.769], [7.01, 7.443, 0.464], [4.551, 5.242, 7.95], [8.027, 10.875, 7.89], [4.485, 2.567, 10.932], [9.334, 2.039, 8.327], [5.653, 7.855, 4.391], [6.302, 5.291, 3.462], [4.253, 3.338, 2.36], [4.45, 2.88, 7.555], [5.166, 6.925, 9.797], [10.488, 11.063, 4.755], [2.023, 2.584, 1.669], [0.125, 1.581, 9.671], [6.297, 7.001, 7.307], [0.558, 5.315, 1.712], [1.511, 10.361, 5.775], [1.208, 1.356, 3.845], [10.404, 8.534, 5.127], [3.032, 5.42, 0.774], [6.366, 0.814, 10.083], [9.357, 5.999, 0.644], [3.6, 2.59, 5.274], [10.26, 5.628, 3.754], [8.006, 10.62, 5.242], [0.224, 3.633, 8.258], [8.318, 4.06, 2.148], [10.495, 11.272, 7.281], [6.595, 11.296, 2.994], [10.143, 6.679, 8.224], [1.863, 4.098, 4.288], [8.027, 4.856, 7.503], [11.274, 10.227, 0.736], [4.841, 0.225, 0.717], [5.925, 4.418, 5.987], [8.836, 1.761, 4.671], [1.537, 0.967, 7.511], [11.118, 2.589, 5.713], [10.411, 8.152, 2.26], [5.911, 0.92, 5.839], [10.481, 3.334, 0.35], [1.949, 3.493, 10.595], [3.204, 8.787, 4.536], [11.194, 5.297, 9.972], [2.089, 4.917, 7.057], [1.398, 7.755, 6.464], [9.752, 8.21, 10.899], [8.723, 8.517, 7.182], [4.13, 5.908, 5.293], [6.624, 2.202, 0.975], [9.058, 0.542, 10.588], [4.653, 9.405, 2.422], [0.952, 9.693, 3.108], [11.048, 5.36, 6.241], [3.793, 7.829, 7.719], [3.822, 0.667, 3.284], [1.316, 7.043, 3.71], [6.447, 2.555, 3.692]], "Si": [[2.188, 10.929, 7.134], [4.354, 8.256, 3.522], [4.933, 6.815, 8.196], [5.604, 1.453, 11.335], [0.309, 9.036, 1.792], [2.2, 8.094, 7.84]], "Ti": [[6.408, 6.006, 10.717], [8.231, 6.763, 7.556], [9.753, 6.611, 10.153], [0.259, 3.357, 10.203], [9.489, 7.211, 4.186]]}}, "structure_relaxed_by_dft": {"cubic_cell_side_angstrom": 11.33, "positions_angstrom": {"Ge": [[4.922, 11.018, 2.326], [4.371, 1.467, 6.438]], "Nb": [[9.34, 10.043, 6.291], [6.426, 3.665, 2.149], [3.681, 4.422, 6.234], [10.143, 4.478, 1.688], [9.529, 11.123, 0.775], [11.127, 1.747, 7.783], [7.915, 0.902, 8.866], [1.257, 8.643, 4.836], [6.247, 6.116, 4.958], [10.539, 1.302, 4.004], [7.131, 0.905, 4.444], [1.99, 6.535, 2.013], [3.483, 3.739, 0.573], [6.456, 3.944, 7.786], [0.091, 4.287, 4.742], [8.526, 7.89, 1.221], [0.474, 5.686, 7.984], [2.737, 2.288, 3.313]], "O": [[3.703, 6.963, 2.753], [7.978, 6.502, 9.501], [1.385, 8.061, 1.112], [8.274, 9.843, 1.204], [9.713, 0.919, 2.237], [1.625, 6.951, 8.941], [6.513, 4.368, 9.617], [8.079, 7.504, 3.025], [8.137, 6.559, 5.452], [6.915, 2.172, 7.788], [2.078, 9.65, 8.248], [3.731, 11.241, 6.855], [10.613, 3.282, 3.207], [5.537, 4.744, 0.651], [6.972, 7.21, 0.549], [4.58, 5.194, 7.897], [7.988, 10.838, 7.777], [4.422, 2.459, 10.834], [9.329, 2.058, 8.302], [5.638, 7.838, 4.409], [6.306, 5.296, 3.367], [4.284, 3.401, 2.387], [4.452, 2.852, 7.501], [5.17, 6.863, 9.751], [10.439, 11.022, 4.735], [2.123, 2.728, 1.58], [0.209, 1.671, 9.617], [6.306, 6.957, 7.267], [0.553, 5.279, 1.768], [1.436, 10.257, 5.841], [1.16, 1.392, 3.742], [10.39, 8.493, 5.155], [2.987, 5.551, 0.702], [6.353, 0.774, 9.985], [9.386, 6.019, 0.66], [3.579, 2.561, 5.225], [10.148, 5.586, 3.708], [7.983, 10.522, 5.155], [0.253, 3.711, 8.202], [8.228, 4.064, 1.97], [10.461, 11.268, 7.254], [6.549, 11.243, 2.941], [10.132, 6.702, 8.198], [1.879, 4.092, 4.234], [8.064, 4.818, 7.444], [11.174, 10.22, 0.826], [4.828, 0.107, 0.652], [5.944, 4.383, 5.903], [8.783, 1.749, 4.741], [1.539, 0.967, 7.492], [11.106, 2.616, 5.683], [10.329, 8.129, 2.308], [5.869, 0.886, 5.778], [10.503, 3.336, 0.307], [2.088, 3.642, 10.505], [3.144, 8.683, 4.675], [11.181, 5.342, 9.93], [2.104, 4.936, 6.995], [1.302, 7.644, 6.61], [9.657, 8.228, 10.873], [8.713, 8.495, 7.174], [4.162, 5.888, 5.264], [6.547, 2.128, 0.958], [9.044, 0.515, 10.503], [4.518, 9.363, 2.509], [0.941, 9.638, 3.189], [11.024, 5.398, 6.177], [3.8, 7.791, 7.672], [3.793, 0.721, 3.2], [1.232, 6.983, 3.775], [6.464, 2.522, 3.653]], "Si": [[2.168, 10.86, 7.145], [4.274, 8.206, 3.618], [4.94, 6.774, 8.142], [5.554, 1.37, 11.244], [0.284, 9.024, 1.858], [2.218, 8.061, 7.901]], "Ti": [[6.334, 5.875, 10.68], [8.245, 6.737, 7.513], [9.725, 6.623, 10.117], [0.39, 3.437, 10.163], [9.478, 7.201, 4.158]]}}, "run_times": ["melt and quench on the learned potential PET-MAD-S 1.6 (with VASP's single points, to correct its pressure), 6 runs (102 atoms): 9,951 to 10,671 s each on 4 vCPUs (AMD EPYC).", "r²SCAN+rVV10 relaxation in VASP, 6 runs (102 atoms): 835 to 2,913 s each on 16 vCPUs (AMD EPYC).", "r²SCAN response to a field in VASP, 4 runs (102 atoms): 3,855 to 4,767 s each on 16 vCPUs (AMD EPYC, Intel Xeon).", "r²SCAN+rVV10 force constants in VASP, 4 runs (102 atoms): 1,098 to 3,344 s each on 16 vCPUs (AMD EPYC, Intel Xeon).", "r²SCAN+rVV10 elastic constants in VASP, 5 runs (102 atoms): 2,177 to 3,557 s each on 16 vCPUs (AMD EPYC).", "HSE06 levels in VASP, 4 runs (102 atoms): 298 to 658 s each on 16 vCPUs (AMD EPYC, Intel Xeon).", "r²SCAN optical spectrum in VASP, 4 runs (102 atoms): 1,323 to 2,248 s each on 16 vCPUs (AMD EPYC).", "r²SCAN response to a field in VASP (again, by damped steps, as the Born charges had missed their sum rule), 2 runs (102 atoms): 5,689 to 7,354 s each on 16 vCPUs (AMD EPYC).", "r²SCAN+rVV10 elastic constants in VASP, with no result: 4,360 s on 16 vCPUs (AMD EPYC)."]}